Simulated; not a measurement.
{"material": "amorphous Sr₀.₉Al₀.₁O₁.₀₅ on InP", "family": "amorphous insulators on silicon, germanium and other cubic channels", "design": {"channel": "InP", "host": "Sr", "guest": "Al", "share": 0.1, "nitrogen": 0}, "what": "one periodic stack of amorphous Sr₀.₉Al₀.₁O₁.₀₅ and InP(001), with two interfaces", "formula": "Al6In48Sr58O79P40", "method": "A stack is periodic, with two abrupt interfaces on InP(001), and has no native oxide, interlayer, hydrogen or fixed charge. Both of the channel's faces end in In. The insulator has just enough extra anions to take the electrons of the faces' cut bonds. The insulator was melted and quenched between the faces by the learned potential PET-MAD, with every mass set to 25 u, under restraints that keep the channel whole, its back bonds free of anions, the anions apart and the film unpolarised. Then r²SCAN relaxed it for up to about eight steps at one k-point, with the channel's inner planes held, and lined up the two sides by the potentials at their atoms. The insulator's edges are medians over 6 cells of the glass alone, which PET-MAD quenched and r²SCAN relaxed. They are from PBE0 with 1/ε∞ of exact exchange, in one snapshot of PET-MAD's zero-point and 300 K vibrations. The channel's edges are HSE06's at r²SCAN's lattice, with the valence edge raised as spin–orbit coupling raises r²SCAN's. The code is our DFT code, but for the channel's lattice and spin–orbit shift and the glass's ε∞, which are VASP's.", "check_against_measurements": {"summary": "This method failed its check, against internal photoemission from one group on 12 channels and photoemission from seven groups on silicon. Between channels, a change in the insulator's conduction edge over the channel's valence edge was 0.68 eV off (root mean square), where 0.5 was allowed and predicting no change gives 0.70. A change of insulator was 0.69 eV off for electrons, against 0.64, and 0.87 for holes, against 0.92. Without silica, both were about twice as far off as predicting no change. Against internal photoemission, the conduction edges of insulators other than silica lay 0.5 eV too low on silicon, on average, and 0.5 eV too high on germanium. Barriers for holes were 0.7 eV too high on average, and Al₂O₃'s and HfO₂'s on silicon 0.9 to 2.3 eV too high. Nine of the alloy channels weren't compared, SiGe among them. The channel's gap, which the barrier for electrons subtracts, is unchecked, as are the density, the permittivity and the bonds.", "properties": {}}, "caveats": ["The potential feels no long-range field, and it sets where the ions near the interface end up, and so the interface's dipole. Melting eight pairs again in r²SCAN moved their mean barriers by up to 0.7 eV, and the standard errors leave that out.", "A stack has a gap if r²SCAN gives it over 0.3 eV at its one k-point. The others are averaged in, and the mean is unsound if they are the majority.", "By our own rule, a cell is partly crystallised if its cations' strongest Bragg peak is over half a perfect crystal's. Glassy ones have 0.15 to 0.4 of it, and some lie between.", "The hybrid's gaps of these glasses can miss those of real films by about 2 eV either way. Silica's is 9.9 eV against a measured 8.9 (Afanas'ev and Stesmans, 2000)."], "this_stack": {"electron_barrier_ev": 1.744, "hole_barrier_ev": 1.437, "r2scan_gap_at_one_k_point_ev": 1.668}, "mean_of_all_stacks": {"electron_barrier_ev": 1.925, "hole_barrier_ev": 1.256, "percent_with_a_gap": 100.0}, "partly_crystallised": false, "strongest_bragg_peak_of_the_cations": 0.205, "mean_atom_of_the_channel_faces": {"bonds_to_insulator_anions": 2.25, "bonds_to_insulator_cations": 0.062, "bonds_along_the_face": 0.0, "share_with_under_four_bonds": 0.0}, "largest_force_left_ev_angstrom": 0.483, "quench_ps": 13.8, "structure_from_learned_potential": {"lattice_angstrom": [[11.81, 0.0, 0.0], [0.0, 11.81, 0.0], [0.0, 0.0, 37.177]], "sites_fractional": [["In", 0.9988, 0.9793, 0.4063], ["In", 0.2351, 0.2534, 0.4001], ["In", 0.9415, 0.4712, 0.402], ["In", 0.2901, 0.7424, 0.4001], ["In", 0.4969, 0.0092, 0.4013], ["In", 0.7636, 0.2254, 0.3872], ["In", 0.5745, 0.5339, 0.3984], ["In", 0.7469, 0.7755, 0.3902], ["P", 0.1136, 0.389, 0.363], ["P", 0.3714, 0.135, 0.3605], ["P", 0.1346, 0.8605, 0.3648], ["P", 0.3986, 0.6105, 0.3595], ["P", 0.6361, 0.3708, 0.3564], ["P", 0.8999, 0.1023, 0.3557], ["P", 0.6121, 0.8915, 0.3545], ["P", 0.8683, 0.6253, 0.3584], ["In", 0.0065, 0.2534, 0.3189], ["In", 0.2488, 0.9983, 0.3209], ["In", 0.0042, 0.7496, 0.3198], ["In", 0.2512, 0.501, 0.32], ["In", 0.4981, 0.2503, 0.3179], ["In", 0.7522, 0.0015, 0.3169], ["In", 0.4996, 0.7504, 0.3174], ["In", 0.7522, 0.5021, 0.3157], ["P", 0.125, 0.125, 0.278], ["P", 0.375, 0.375, 0.278], ["P", 0.125, 0.625, 0.278], ["P", 0.375, 0.875, 0.278], ["P", 0.625, 0.125, 0.278], ["P", 0.875, 0.375, 0.278], ["P", 0.625, 0.625, 0.278], ["P", 0.875, 0.875, 0.278], ["In", 0.0, 0.0, 0.2382], ["In", 0.25, 0.25, 0.2382], ["In", 0.0, 0.5, 0.2382], ["In", 0.25, 0.75, 0.2382], ["In", 0.5, 0.0, 0.2382], ["In", 0.75, 0.25, 0.2382], ["In", 0.5, 0.5, 0.2382], ["In", 0.75, 0.75, 0.2382], ["P", 0.125, 0.375, 0.1985], ["P", 0.375, 0.125, 0.1985], ["P", 0.125, 0.875, 0.1985], ["P", 0.375, 0.625, 0.1985], ["P", 0.625, 0.375, 0.1985], ["P", 0.875, 0.125, 0.1985], ["P", 0.625, 0.875, 0.1985], ["P", 0.875, 0.625, 0.1985], ["In", 0.0, 0.25, 0.1588], ["In", 0.25, 0.0, 0.1588], ["In", 0.0, 0.75, 0.1588], ["In", 0.25, 0.5, 0.1588], ["In", 0.5, 0.25, 0.1588], ["In", 0.75, 0.0, 0.1588], ["In", 0.5, 0.75, 0.1588], ["In", 0.75, 0.5, 0.1588], ["P", 0.125, 0.125, 0.1191], ["P", 0.375, 0.375, 0.1191], ["P", 0.125, 0.625, 0.1191], ["P", 0.375, 0.875, 0.1191], ["P", 0.625, 0.125, 0.1191], ["P", 0.875, 0.375, 0.1191], ["P", 0.625, 0.625, 0.1191], ["P", 0.875, 0.875, 0.1191], ["In", 0.0035, 0.9974, 0.081], ["In", 0.2477, 0.2566, 0.0783], ["In", 0.9994, 0.5003, 0.0795], ["In", 0.2562, 0.7493, 0.0786], ["In", 0.5074, 0.993, 0.0774], ["In", 0.7486, 0.249, 0.0799], ["In", 0.4928, 0.5044, 0.0799], ["In", 0.7462, 0.7547, 0.0787], ["P", 0.116, 0.3796, 0.035], ["P", 0.3896, 0.1388, 0.0411], ["P", 0.1421, 0.8906, 0.0409], ["P", 0.3755, 0.623, 0.0348], ["P", 0.621, 0.3792, 0.0428], ["P", 0.8691, 0.1119, 0.043], ["P", 0.6385, 0.8776, 0.0327], ["P", 0.8771, 0.6294, 0.0402], ["In", 0.9953, 0.2245, 0.0024], ["In", 0.2501, 0.042, 0.0021], ["In", 0.0074, 0.7658, 0.0071], ["In", 0.2126, 0.5326, 0.9959], ["In", 0.5147, 0.255, 0.9985], ["In", 0.7981, 0.001, 0.9866], ["In", 0.5414, 0.7186, 0.9975], ["In", 0.7502, 0.4969, 0.0051], ["Al", 0.7599, 0.2327, 0.9571], ["O", 0.0388, 0.5117, 0.7629], ["O", 0.9759, 0.5655, 0.5978], ["O", 0.3151, 0.9714, 0.9575], ["O", 0.8109, 0.7374, 0.5218], ["Sr", 0.6536, 0.4646, 0.8261], ["O", 0.2005, 0.973, 0.724], ["O", 0.5622, 0.4851, 0.5952], ["O", 0.0848, 0.6728, 0.668], ["O", 0.9932, 0.2518, 0.6056], ["Sr", 0.3597, 0.0081, 0.6795], ["Sr", 0.1106, 0.3414, 0.7361], ["Sr", 0.5311, 0.2447, 0.8967], ["O", 0.9546, 0.3467, 0.5126], ["O", 0.4189, 0.0074, 0.6143], ["O", 0.1283, 0.1309, 0.4215], ["O", 0.2446, 0.4482, 0.5169], ["O", 0.7257, 0.2489, 0.912], ["Sr", 0.0928, 0.1002, 0.6352], ["O", 0.6362, 0.6807, 0.422], ["Sr", 0.9685, 0.4654, 0.8214], ["O", 0.2951, 0.6601, 0.7507], ["O", 0.4686, 0.7513, 0.9486], ["O", 0.2065, 0.0063, 0.8204], ["Sr", 0.6349, 0.6486, 0.5413], ["O", 0.6498, 0.1147, 0.414], ["O", 0.8824, 0.6066, 0.9016], ["Sr", 0.7456, 0.4614, 0.9111], ["O", 0.9411, 0.5523, 0.4513], ["O", 0.5848, 0.4483, 0.4463], ["Al", 0.4727, 0.0056, 0.499], ["Sr", 0.7736, 0.4087, 0.4771], ["O", 0.3874, 0.8096, 0.6737], ["Sr", 0.365, 0.4881, 0.5681], ["Sr", 0.3833, 0.4789, 0.7488], ["O", 0.651, 0.1557, 0.9791], ["Sr", 0.6632, 0.5846, 0.7348], ["O", 0.472, 0.2987, 0.6744], ["Sr", 0.9163, 0.2583, 0.8892], ["Sr", 0.6888, 0.9826, 0.7351], ["O", 0.8046, 0.3716, 0.9701], ["Sr", 0.4576, 0.8053, 0.6148], ["O", 0.8426, 0.883, 0.4221], ["O", 0.0244, 0.6712, 0.8432], ["O", 0.6566, 0.761, 0.5942], ["Sr", 0.8608, 0.2212, 0.6791], ["Al", 0.6206, 0.4006, 0.562], ["Sr", 0.7305, 0.8994, 0.5509], ["Sr", 0.2906, 0.0364, 0.5654], ["O", 0.3031, 0.2723, 0.5754], ["O", 0.6549, 0.7799, 0.7509], ["O", 0.7999, 0.6092, 0.826], ["Sr", 0.0894, 0.5771, 0.9037], ["O", 0.2243, 0.1468, 0.8943], ["Sr", 0.2795, 0.7328, 0.5254], ["O", 0.8403, 0.8186, 0.8678], ["O", 0.5628, 0.4518, 0.8853], ["Sr", 0.5251, 0.9723, 0.9478], ["O", 0.4573, 0.643, 0.5149], ["Sr", 0.2844, 0.6351, 0.6824], ["Sr", 0.0087, 0.1915, 0.4711], ["O", 0.9271, 0.8778, 0.9732], ["Sr", 0.4661, 0.5275, 0.9352], ["O", 0.5272, 0.0427, 0.8884], ["Sr", 0.0349, 0.9582, 0.5293], ["Sr", 0.8258, 0.2064, 0.7873], ["O", 0.5974, 0.9241, 0.4976], ["Sr", 0.5605, 0.4759, 0.6602], ["Sr", 0.7459, 0.032, 0.4677], ["Sr", 0.3238, 0.9871, 0.8765], ["O", 0.5715, 0.4234, 0.7692], ["Sr", 0.3051, 0.0718, 0.7651], ["O", 0.5155, 0.3637, 0.5274], ["Al", 0.582, 0.2243, 0.5277], ["O", 0.3235, 0.3235, 0.4431], ["Sr", 0.7821, 0.6091, 0.6174], ["Sr", 0.2655, 0.7802, 0.9492], ["Sr", 0.1085, 0.7269, 0.604], ["O", 0.9679, 0.0496, 0.686], ["O", 0.8562, 0.0478, 0.5273], ["Sr", 0.0742, 0.0236, 0.929], ["Sr", 0.5265, 0.2558, 0.438], ["O", 0.2549, 0.4278, 0.6831], ["Sr", 0.0104, 0.0244, 0.7529], ["O", 0.7508, 0.5472, 0.6772], ["O", 0.814, 0.003, 0.7885], ["Sr", 0.9264, 0.7576, 0.4689], ["O", 0.1076, 0.6613, 0.9758], ["Sr", 0.0484, 0.8882, 0.8501], ["O", 0.4414, 0.3152, 0.9525], ["Sr", 0.545, 0.2413, 0.7335], ["Sr", 0.7515, 0.0062, 0.8768], ["Sr", 0.1144, 0.3082, 0.5536], ["O", 0.2609, 0.514, 0.9425], ["O", 0.7374, 0.1848, 0.728], ["O", 0.1388, 0.1587, 0.9775], ["O", 0.4434, 0.074, 0.4572], ["Sr", 0.4497, 0.7873, 0.734], ["O", 0.1548, 0.1346, 0.5151], ["Sr", 0.9341, 0.5643, 0.5362], ["Sr", 0.0649, 0.8589, 0.6939], ["O", 0.7403, 0.4678, 0.5448], ["Al", 0.3234, 0.2949, 0.6863], ["O", 0.4869, 0.0288, 0.7355], ["O", 0.6565, 0.6003, 0.9698], ["O", 0.8127, 0.3395, 0.8384], ["O", 0.9793, 0.8038, 0.7499], ["Al", 0.8809, 0.6772, 0.8594], ["O", 0.9653, 0.0715, 0.874], ["O", 0.6433, 0.2528, 0.5713], ["O", 0.3515, 0.9239, 0.5104], ["O", 0.8915, 0.1557, 0.9593], ["O", 0.0253, 0.9605, 0.462], ["O", 0.7243, 0.947, 0.9393], ["Sr", 0.4492, 0.2054, 0.6136], ["O", 0.0802, 0.7009, 0.5121], ["O", 0.6768, 0.2196, 0.4921], ["O", 0.2986, 0.6725, 0.5908], ["Sr", 0.2319, 0.2987, 0.9324], ["O", 0.1187, 0.9403, 0.5897], ["Sr", 0.121, 0.6879, 0.7784], ["O", 0.9805, 0.3763, 0.6892], ["O", 0.3228, 0.2691, 0.7348], ["Sr", 0.3219, 0.2541, 0.5069], ["Sr", 0.4088, 0.4963, 0.4749], ["O", 0.4874, 0.5859, 0.7064], ["O", 0.263, 0.1887, 0.6597], ["O", 0.2932, 0.6626, 0.4502], ["Sr", 0.0784, 0.4222, 0.6378], ["Sr", 0.5006, 0.7681, 0.4633], ["O", 0.1666, 0.8554, 0.9001], ["Sr", 0.8474, 0.2332, 0.5561], ["Sr", 0.7997, 0.7625, 0.9353], ["O", 0.3874, 0.8777, 0.42], ["Sr", 0.1362, 0.5408, 0.4718], ["Sr", 0.1203, 0.1784, 0.8399], ["O", 0.8633, 0.3221, 0.4232], ["O", 0.4783, 0.1194, 0.5302], ["Sr", 0.9474, 0.5703, 0.7055], ["Sr", 0.8126, 0.7981, 0.7899], ["O", 0.0293, 0.2138, 0.7804], ["Sr", 0.2418, 0.9925, 0.4552], ["O", 0.0739, 0.3868, 0.8802]]}, "structure_after_r2scan": {"lattice_angstrom": [[11.81, 0.0, 0.0], [0.0, 11.81, 0.0], [0.0, 0.0, 37.177]], "sites_fractional": [["In", 0.9915, 0.9769, 0.4062], ["In", 0.2285, 0.2501, 0.3998], ["In", 0.9335, 0.4703, 0.4021], ["In", 0.2849, 0.7409, 0.3995], ["In", 0.4892, 0.0077, 0.401], ["In", 0.7569, 0.2244, 0.387], ["In", 0.567, 0.5322, 0.3974], ["In", 0.7424, 0.7729, 0.3894], ["P", 0.1084, 0.3887, 0.3631], ["P", 0.3671, 0.1344, 0.3597], ["P", 0.13, 0.8599, 0.3646], ["P", 0.3939, 0.6089, 0.3589], ["P", 0.6327, 0.3709, 0.3556], ["P", 0.8955, 0.1019, 0.3558], ["P", 0.6079, 0.8912, 0.3543], ["P", 0.8656, 0.6244, 0.3577], ["In", 0.0041, 0.2518, 0.3194], ["In", 0.2465, 0.9964, 0.3211], ["In", 0.0026, 0.7481, 0.3198], ["In", 0.2479, 0.4983, 0.3202], ["In", 0.496, 0.2485, 0.318], ["In", 0.7499, 0.9998, 0.3171], ["In", 0.4975, 0.7484, 0.3176], ["In", 0.7506, 0.5005, 0.3156], ["P", 0.125, 0.125, 0.278], ["P", 0.375, 0.375, 0.278], ["P", 0.125, 0.625, 0.278], ["P", 0.375, 0.875, 0.278], ["P", 0.625, 0.125, 0.278], ["P", 0.875, 0.375, 0.278], ["P", 0.625, 0.625, 0.278], ["P", 0.875, 0.875, 0.278], ["In", 0.0, 0.0, 0.2382], ["In", 0.25, 0.25, 0.2382], ["In", 0.0, 0.5, 0.2382], ["In", 0.25, 0.75, 0.2382], ["In", 0.5, 0.0, 0.2382], ["In", 0.75, 0.25, 0.2382], ["In", 0.5, 0.5, 0.2382], ["In", 0.75, 0.75, 0.2382], ["P", 0.125, 0.375, 0.1985], ["P", 0.375, 0.125, 0.1985], ["P", 0.125, 0.875, 0.1985], ["P", 0.375, 0.625, 0.1985], ["P", 0.625, 0.375, 0.1985], ["P", 0.875, 0.125, 0.1985], ["P", 0.625, 0.875, 0.1985], ["P", 0.875, 0.625, 0.1985], ["In", 0.0, 0.25, 0.1588], ["In", 0.25, 0.0, 0.1588], ["In", 0.0, 0.75, 0.1588], ["In", 0.25, 0.5, 0.1588], ["In", 0.5, 0.25, 0.1588], ["In", 0.75, 0.0, 0.1588], ["In", 0.5, 0.75, 0.1588], ["In", 0.75, 0.5, 0.1588], ["P", 0.125, 0.125, 0.1191], ["P", 0.375, 0.375, 0.1191], ["P", 0.125, 0.625, 0.1191], ["P", 0.375, 0.875, 0.1191], ["P", 0.625, 0.125, 0.1191], ["P", 0.875, 0.375, 0.1191], ["P", 0.625, 0.625, 0.1191], ["P", 0.875, 0.875, 0.1191], ["In", 0.0028, 0.9975, 0.0806], ["In", 0.2453, 0.257, 0.0779], ["In", 0.9988, 0.4991, 0.0787], ["In", 0.2542, 0.7504, 0.0783], ["In", 0.5048, 0.9946, 0.0774], ["In", 0.7489, 0.2488, 0.0797], ["In", 0.4922, 0.5046, 0.0796], ["In", 0.7457, 0.7535, 0.0782], ["P", 0.1109, 0.3748, 0.0333], ["P", 0.3809, 0.1344, 0.0403], ["P", 0.1366, 0.8875, 0.0392], ["P", 0.3691, 0.6203, 0.0348], ["P", 0.6177, 0.3758, 0.0427], ["P", 0.8637, 0.1072, 0.0425], ["P", 0.6323, 0.8763, 0.0331], ["P", 0.8703, 0.6221, 0.0391], ["In", 0.9874, 0.2174, 0.0007], ["In", 0.243, 0.0386, 0.9995], ["In", 0.9985, 0.7603, 0.0066], ["In", 0.2061, 0.5318, 0.9949], ["In", 0.5079, 0.2515, 0.999], ["In", 0.7795, 0.9969, 0.9872], ["In", 0.5296, 0.7196, 0.9977], ["In", 0.7396, 0.4929, 0.0019], ["Al", 0.7417, 0.2251, 0.9548], ["O", 0.0243, 0.5132, 0.7627], ["O", 0.97, 0.5683, 0.5989], ["O", 0.3073, 0.9736, 0.9537], ["O", 0.7942, 0.7348, 0.5245], ["Sr", 0.632, 0.475, 0.8245], ["O", 0.1855, 0.9973, 0.7269], ["O", 0.5402, 0.4795, 0.5929], ["O", 0.0543, 0.6898, 0.6697], ["O", 0.9824, 0.2479, 0.6037], ["Sr", 0.3391, 0.0231, 0.6811], ["Sr", 0.096, 0.34, 0.7375], ["Sr", 0.4965, 0.2369, 0.893], ["O", 0.9422, 0.344, 0.5119], ["O", 0.4035, 0.016, 0.6153], ["O", 0.1208, 0.1274, 0.4203], ["O", 0.2325, 0.4497, 0.5156], ["O", 0.7037, 0.2289, 0.9097], ["Sr", 0.0772, 0.0978, 0.6358], ["O", 0.6304, 0.6786, 0.4206], ["Sr", 0.9535, 0.4587, 0.8214], ["O", 0.2749, 0.6697, 0.7497], ["O", 0.4606, 0.7545, 0.9486], ["O", 0.1852, 0.0138, 0.8198], ["Sr", 0.6194, 0.6439, 0.5474], ["O", 0.6422, 0.1142, 0.4129], ["O", 0.864, 0.6013, 0.9018], ["Sr", 0.7322, 0.4433, 0.9033], ["O", 0.929, 0.5533, 0.4508], ["O", 0.5746, 0.4478, 0.4451], ["Al", 0.4614, 0.0037, 0.498], ["Sr", 0.7623, 0.4093, 0.477], ["O", 0.3509, 0.8233, 0.6745], ["Sr", 0.3471, 0.4886, 0.568], ["Sr", 0.3668, 0.4894, 0.7462], ["O", 0.6418, 0.1471, 0.9804], ["Sr", 0.6449, 0.5969, 0.7344], ["O", 0.455, 0.3139, 0.6736], ["Sr", 0.9002, 0.2467, 0.8905], ["Sr", 0.6678, 0.9907, 0.7418], ["O", 0.7796, 0.3685, 0.9647], ["Sr", 0.4404, 0.8144, 0.618], ["O", 0.8365, 0.8808, 0.4214], ["O", 0.0143, 0.6602, 0.8454], ["O", 0.6456, 0.7671, 0.5982], ["Sr", 0.8446, 0.2144, 0.6821], ["Al", 0.6051, 0.3968, 0.5606], ["Sr", 0.7119, 0.9006, 0.5511], ["Sr", 0.28, 0.0396, 0.5652], ["O", 0.2896, 0.2742, 0.5739], ["O", 0.6364, 0.7888, 0.753], ["O", 0.7874, 0.6099, 0.8256], ["Sr", 0.0706, 0.5661, 0.9051], ["O", 0.2813, 0.1865, 0.8855], ["Sr", 0.2699, 0.7332, 0.5255], ["O", 0.8299, 0.816, 0.8668], ["O", 0.5435, 0.4481, 0.8832], ["Sr", 0.5163, 0.9704, 0.9462], ["O", 0.4494, 0.6438, 0.5147], ["Sr", 0.2582, 0.6449, 0.6831], ["Sr", 0.001, 0.1925, 0.4698], ["O", 0.9111, 0.8705, 0.9735], ["Sr", 0.459, 0.5213, 0.9355], ["O", 0.5163, 0.0294, 0.8857], ["Sr", 0.0233, 0.9604, 0.5292], ["Sr", 0.805, 0.2131, 0.7909], ["O", 0.5868, 0.9237, 0.4967], ["Sr", 0.5508, 0.4902, 0.6578], ["Sr", 0.7366, 0.0316, 0.4674], ["Sr", 0.3096, 0.9926, 0.8775], ["O", 0.5544, 0.4341, 0.7669], ["Sr", 0.2988, 0.0848, 0.7682], ["O", 0.5022, 0.3592, 0.5251], ["Al", 0.5695, 0.2207, 0.5267], ["O", 0.3163, 0.32, 0.4426], ["Sr", 0.7966, 0.6503, 0.6251], ["Sr", 0.2567, 0.7791, 0.947], ["Sr", 0.1007, 0.7339, 0.6058], ["O", 0.953, 0.0478, 0.6873], ["O", 0.8417, 0.0441, 0.5273], ["Sr", 0.0341, 0.9986, 0.934], ["Sr", 0.5182, 0.254, 0.4385], ["O", 0.2343, 0.4376, 0.6834], ["Sr", 0.0114, 0.0351, 0.762], ["O", 0.7398, 0.5605, 0.6781], ["O", 0.7819, 0.0131, 0.7981], ["Sr", 0.91, 0.7565, 0.4709], ["O", 0.1007, 0.6595, 0.9743], ["Sr", 0.0358, 0.8915, 0.8495], ["O", 0.4346, 0.3134, 0.9533], ["Sr", 0.5304, 0.2525, 0.7323], ["Sr", 0.7244, 0.003, 0.8735], ["Sr", 0.1012, 0.3072, 0.5526], ["O", 0.2522, 0.5088, 0.9418], ["O", 0.722, 0.1891, 0.7313], ["O", 0.1255, 0.1473, 0.9739], ["O", 0.4344, 0.0701, 0.4557], ["Sr", 0.4297, 0.7967, 0.7335], ["O", 0.143, 0.135, 0.5145], ["Sr", 0.9187, 0.563, 0.5381], ["Sr", 0.05, 0.8692, 0.7014], ["O", 0.725, 0.4623, 0.543], ["Al", 0.3066, 0.3066, 0.6858], ["O", 0.4704, 0.0376, 0.7355], ["O", 0.6425, 0.6035, 0.9706], ["O", 0.7895, 0.3476, 0.8415], ["O", 0.9741, 0.8281, 0.7616], ["Al", 0.8698, 0.6731, 0.8599], ["O", 0.9771, 0.0725, 0.8769], ["O", 0.6289, 0.2499, 0.5703], ["O", 0.3401, 0.9229, 0.5096], ["O", 0.8771, 0.1542, 0.9583], ["O", 0.0148, 0.9618, 0.4619], ["O", 0.7154, 0.9447, 0.9382], ["Sr", 0.4339, 0.2151, 0.6138], ["O", 0.067, 0.7011, 0.5116], ["O", 0.6645, 0.2163, 0.4911], ["O", 0.2897, 0.6784, 0.5907], ["Sr", 0.2263, 0.2951, 0.9333], ["O", 0.1094, 0.9423, 0.5889], ["Sr", 0.1056, 0.6862, 0.7824], ["O", 0.9666, 0.3691, 0.6894], ["O", 0.3089, 0.2776, 0.734], ["Sr", 0.3106, 0.2547, 0.5067], ["Sr", 0.3998, 0.4953, 0.4749], ["O", 0.4705, 0.6009, 0.7038], ["O", 0.2438, 0.2027, 0.6586], ["O", 0.2847, 0.6622, 0.4497], ["Sr", 0.0667, 0.4106, 0.6377], ["Sr", 0.496, 0.7645, 0.4633], ["O", 0.1509, 0.862, 0.9005], ["Sr", 0.8336, 0.2318, 0.5556], ["Sr", 0.7777, 0.7545, 0.9355], ["O", 0.3822, 0.8746, 0.4191], ["Sr", 0.1237, 0.5467, 0.4718], ["Sr", 0.1219, 0.1931, 0.8439], ["O", 0.8564, 0.3212, 0.4229], ["O", 0.4647, 0.1174, 0.5289], ["Sr", 0.9348, 0.5611, 0.7059], ["Sr", 0.7943, 0.8058, 0.7943], ["O", 0.0109, 0.2319, 0.7869], ["Sr", 0.232, 0.988, 0.4548], ["O", 0.0561, 0.3751, 0.8819]]}, "definitions": "The barrier for holes is the channel's valence edge less the insulator's, and that for electrons is the insulator's conduction edge less the channel's. By our own rule, the glass's valence edge passes over one filled level for every 20 anions, which in oxides usually puts it 0.2 to 0.7 eV under the highest, and with nitrogen can put it further. Its conduction edge passes over up to as many empty levels that are spread over fewer than ten atoms.", "run_times": ["r²SCAN and HSE06 on the channel's crystal in our DFT code (8 atoms): 28 s on 16 vCPUs (AMD EPYC).", "melt, quench and vibrations of the glass with PET-MAD, 6 runs (113 atoms): 2,340 to 8,472 s each on 4 vCPUs (AMD EPYC).", "r²SCAN relaxation of the glass in our DFT code, 6 runs (113 atoms): 171 to 384 s each on 16 vCPUs (AMD EPYC, Intel Xeon).", "levels of the glass in our DFT code, once with HSE06 and twice with dielectric-dependent PBE0, 6 runs (113 atoms): 332 to 645 s each on 16 vCPUs (AMD EPYC, Intel Xeon).", "melt and quench of the insulator on the channel with PET-MAD, 10 runs (231 atoms): 539 to 2,672 s each on 16 vCPUs (AMD EPYC, Intel Xeon).", "r²SCAN relaxation of the stack in our DFT code, 10 runs (231 atoms): 239 to 479 s each on 16 vCPUs (AMD EPYC, Intel Xeon)."]}